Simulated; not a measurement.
{"formula": "FrAuH2", "space_group": "R-3m", "property": "Mössbauer parameters", "of": {"nucleus": "197Au"}, "method": {"name": "r²SCAN+rVV10", "program": "dft", "known_error": "Those of linear gold(I) were 11 to 38% too small, and those of square-planar gold(III) up to 1.9 mm/s off, most of all where the measured one is near zero."}, "notes": ["Spin–orbit coupling is left out, which can move the gradients at and beside Au. In our tests it moved some heavy elements' by next to nothing, and Bi's in Bi₂Se₃ by over half.", "The line was fitted to shifts from −1.47 to +2.45 mm/s, so one outside that range may be further off.", "The remaining notes are on the crystal's structure and ground state.", "Nearly all the compounds of Fr from which the hull is built are copies of like elements' compounds, so a missing competing phase is likelier than usual.", "The gap in r²SCAN+rVV10 is typically 20 to 30% too narrow, by our tests.", "With spin–orbit coupling a gap in r²SCAN+rVV10 is usually too narrow, so it needn't be nearer the real one than the gap without."], "caution": "The crystal's structure or ground state is in some doubt; see the notes after the results.", "structure": {"cell": {"a": 5.83, "c": 9.422}, "sites": [["Fr", "3a", 0, 0, 0], ["Au", "3b", 0, 0, 0.5], ["H", "6c", 0, 0, 0.326]], "relaxed_in": "r²SCAN+rVV10", "starting_structure": "a guess, made by putting other elements into another crystal's structure, with its cell estimated from like compounds, by learned potentials and a fit to DFT's volumes"}, "values": {"sites": {"Au": {"isomer_shift_mm_per_s": null, "quadrupole_splitting_mm_per_s": -10.86, "Vzz_1e21_V_per_m2": -102, "asymmetry": 0, "Vzz_axis": "along c (towards a neighbouring H)"}}}, "ground_state": {"method": "r²SCAN+rVV10", "program": "dft", "energy_above_hull_meV_per_atom": 0, "magnetic_order": "none"}, "notes_on_the_results": {"notes": ["The parameters are for atoms at rest. Velocities are for the γ ray of 77.3 keV. The splitting has the sign of eQVzz, for the ground level's tabulated quadrupole moment Q of +547 mb (Stone, IAEA, INDC(NDS)-0833, 2021).", "At Au the isomer shift comes out as +6.06 mm/s.", "By Löwdin's projections in the DFT code, Au's d orbitals hold 9.74 electrons, and dxy + dx²−y² − (dxz + dyz)/2 − dz² is +0.24, with z along the axis of Vzz. These counts move charge from anions to cations, so they compare only between sites with like neighbours, and to about 0.03 electron. A positive imbalance makes Vzz more positive, but uneven p orbitals, which aren't counted, often outweigh it.", "The isomer shift is against a source in Pt, from the density at the nucleus by a straight line that is fitted to the measured shifts of 12 sites. It misses those by nearly a fifth of their range, so the shift isn't given as a value.", "The remaining notes are on the crystal's structure and ground state.", "The crystal's relaxation moved far from the starting structure."]}, "run_times": {"this_property": ["r²SCAN+rVV10 single point with electric field gradients (4 atoms, 500 k-points): 6 s on 4 vCPUs (Intel Xeon).", "r²SCAN+rVV10 single point (4 atoms, 500 k-points): 6 s on 4 vCPUs (AMD EPYC).", "Together these used 48 vCPU-seconds."]}}